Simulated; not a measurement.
{"formula": "CaCd2As2", "space_group": "P-3m1", "property": "electric field gradients and quadrupole couplings", "method": {"name": "r²SCAN", "program": "dft", "known_error": "In our tests on 74 crystals, 83 quadrupole couplings of various elements lay typically 10% from the measured ones, and within 25% four times in five, though small ones can be far off."}, "notes": ["The gradients are for atoms at rest. Vzz is the tensor's principal value of largest size. A coupling is the size of eQVzz/h, for the isotope's tabulated quadrupole moment Q (Stone, IAEA, INDC(NDS)-0833, 2021)."], "values": {"sites": {"Ca": {"Vzz_1e21_V_per_m2": 0.4, "asymmetry": 0.0, "isotope": "43Ca", "quadrupole_coupling_size_MHz": 0.391, "highest_NQR_line_MHz": 0.084}, "Cd": {"Vzz_1e21_V_per_m2": 2.13, "asymmetry": 0.0}, "As": {"Vzz_1e21_V_per_m2": 0.7, "asymmetry": 0.0, "Vzz_axis": "along c (towards a neighbouring Cd)", "isotope": "75As", "quadrupole_coupling_size_MHz": 5.24, "highest_NQR_line_MHz": 2.62}}}, "structure": {"cell": {"a": 4.408, "c": 7.195}, "sites": [["Ca", "1a", 0, 0, 0], ["Cd", "2d", "1/3", "2/3", 0.3662], ["As", "2d", "1/3", "2/3", 0.7625]], "relaxed_in": "r²SCAN", "starting_structure": "a measured one from the Crystallography Open Database"}, "ground_state": {"method": "r²SCAN", "program": "dft", "energy_above_hull_meV_per_atom": 0, "magnetic_order": "none"}, "notes_on_the_results": {"notes": ["By Löwdin's projections, As's p orbital along the axis of Vzz holds 1.52 electrons, and the two across it 1.52 each on average. These counts move charge from anions to cations, so they compare only between sites with like neighbours, and to about 0.03 electron. So small an imbalance says little about the gradient.", "The remaining notes are on the crystal's structure and ground state.", "At its size, the gap in r²SCAN is typically 20 to 40% too narrow, by our tests, and can be under half the real one."]}, "run_times": {"this_property": ["r²SCAN single point with electric field gradients (5 atoms, 450 k-points): 11 s on 4 vCPUs (Intel Xeon).", "r²SCAN single point (5 atoms, 450 k-points): 6 s on 4 vCPUs (AMD EPYC).", "Together these used 68 vCPU-seconds."]}}